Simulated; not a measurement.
{"formula": "CaFe2Sb2(PO4)6", "space_group": "R-3", "property": "Mössbauer parameters", "of": {"nucleus": "121Sb"}, "method": {"name": "r²SCAN", "program": "dft", "known_error": "In our tests its isomer shifts missed 16 measured ones by 0.5 mm/s on average, and its quadrupole couplings missed 83 measured ones of various elements, three of them Sb's, by 10% in the median."}, "notes": ["Those differ slightly, which adds to the error of any difference between the runs, and can by itself fail a check.", "The parameters are for atoms at rest. Velocities are for the γ ray of 37.13 keV. They are calculated without the U, on the structure and in the magnetic order that r²SCAN+U gave. The coupling is eQVzz, for the ground level's tabulated quadrupole moment Q of −543 mb (Stone, IAEA, INDC(NDS)-0833, 2021).", "The hyperfine field rests on the calculated magnetic order, leaves out its orbital and dipolar parts, and isn't given as a value. At Sb in Pd₂MnSb it was 15% too large (Phys. Rev. C 13, OSTI 7362589).", "The isomer shift is against InSb, from the density at the nucleus by a straight line that is fitted to the measured shifts of 16 sites. In our tests that line put InSb itself at +0.47 mm/s, and not at zero. How well it ranks similar crystals hasn't been tested.", "Spin–orbit coupling is left out, which can move the gradients at and beside Sb. In our tests it moved some heavy elements' by next to nothing, and Bi's in Bi₂Se₃ by over half.", "The gradients are those of the magnetic state, whose order, uneven filling of the orbitals or slight distortion can give a site a gradient or an asymmetry that the structure's symmetry forbids.", "The remaining notes are on the crystal's structure and ground state.", "In our tests on oxides, the gap in r²SCAN with a U missed measured ones by 0.5 eV on average, and was about as often too wide as too narrow.", "r²SCAN+U can choose the wrong magnetic order, or give one to a crystal that really has none."], "values": {"sites": {"Sb": {"isomer_shift_mm_per_s": 9.49, "quadrupole_coupling_mm_per_s": -0.34, "Vzz_1e21_V_per_m2": 0.77, "asymmetry": 0, "Vzz_axis": "along c", "contact_hyperfine_field_T": null}}}, "structure": {"cell": {"a": 8.283, "c": 22.412}, "sites": [["Ca", "3a", 0, 0, 0], ["Fe", "6c", 0, 0, 0.147], ["Sb", "6c", 0, 0, 0.351], ["P", "18f", 0.0028, 0.2924, 0.7498], ["O", "18f", 0.0087, 0.8055, 0.1928], ["O", "18f", 0.0337, 0.1985, 0.0843], ["O", "18f", 0.0828, 0.2255, 0.6978], ["O", "18f", 0.0873, 0.2219, 0.4008]], "relaxed_in": "r²SCAN+U (U = 2.5 eV on Fe)", "starting_structure": "a calculated one from the Materials Project"}, "ground_state": {"method": "r²SCAN+U", "program": "dft", "energy_above_hull_meV_per_atom": 0, "magnetic_order": "antiferromagnetic"}, "notes_on_the_results": {"notes": ["At Sb the calculation gives a contact hyperfine field of size 4.6 T.", "By Löwdin's projections, Sb's valence shell holds 0.92 s and 1.66 p electrons, of which the p orbital along the axis of Vzz holds 0.55 electrons, and the two across it 0.55 each on average. These counts move charge from anions to cations, so they compare only between sites with like neighbours, and to about 0.03 electron. In our tests an imbalance of under 0.2 electron followed the gradient poorly. In a few test crystals an s electron was worth about −19 mm/s of shift, and a p electron +1."]}, "run_times": {"this_property": ["r²SCAN single point, 2 runs (35 atoms, spin-polarised): 15 s (25 k-points) and 39 s (98 k-points) on 16 vCPUs (AMD EPYC).", "r²SCAN single point with electric field gradients (35 atoms, 98 k-points, spin-polarised): 57 s on 16 vCPUs (AMD EPYC).", "r²SCAN single point (35 atoms, 98 k-points, spin-polarised): 73 s on 16 vCPUs (AMD EPYC).", "Together these used 49 vCPU-minutes."]}}